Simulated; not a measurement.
{"formula": "Ag7Zr6F31", "space_group": "R-3", "property": "surface energy and band edges", "of": {"face": "(1 3 -4 1)", "terminations": ["F (out of 3 F), with 3 F (out of 7 F) at 0.68 Å, F at 1.19 Å, 2 F (out of 3 F) at 1.37 Å and 8 F at 1.61 Å beneath it as cut", "F (out of 3 F), with 4 F (out of 7 F) at 0.67 Å, F at 1.19 Å, 2 F (out of 3 F) at 1.37 Å and 8 F at 1.61 Å beneath it as cut"]}, "method": {"name": "r²SCAN on a slab", "program": "dft"}, "notes": ["The cut isn't flat, but goes round some atoms.", "The slab's two sides differ, so its energy and stress are their means, and any pair of numbers is in the order of the terminations.", "The slab is bare and stoichiometric. A learned potential (PET-OMat) chose its cut.", "The remaining notes are on the crystal's structure and ground state.", "r²SCAN puts Cu's and Ag's filled d levels too high, so such a compound's gap is typically 1 to 2 eV too narrow, and can close."], "caution": "Some of these results are doubtful; see the notes after them.", "structure": {"cell": {"a": 13.959, "c": 9.751}, "sites": [["Ag", "3a", 0, 0, 0], ["Ag", "18f", 0.0287, 0.4453, 0.6568], ["Zr", "18f", 0.0541, 0.8661, 0.3292], ["F", "3b", 0, 0, 0.5], ["F", "18f", 0.0229, 0.4475, 0.9261], ["F", "18f", 0.0363, 0.9108, 0.7174], ["F", "18f", 0.0413, 0.429, 0.4032], ["F", "18f", 0.048, 0.2104, 0.4976], ["F", "18f", 0.0547, 0.8752, 0.1175]], "relaxed_in": "r²SCAN", "starting_structure": "a measured one from the Crystallography Open Database", "slab": {"atoms": 264, "thickness_A": 19.0, "surface_cell": {"a": 10.35, "b": 17.03, "gamma": 78.9}}}, "values": {"mean_surface_energy_J_per_m2": null, "ionisation_energy_eV": null, "electron_affinity_eV": null}, "ground_state": {"method": "r²SCAN", "program": "dft", "energy_above_hull_meV_per_atom": 0, "magnetic_order": "none"}, "notes_on_the_results": {"notes": ["As cut, the slab has an electric field inside, from a polar cut or from charge that passes between its sides, and it wasn't relaxed. Another termination of this face needn't have one. Such a field tilts a slab's levels, and makes its energy depend on its thickness. So its figures are unreliable, and none is given as a value.", "The cut breaks 9.2 Ag–F (2.44 to 2.63 Å) and 8.7 Zr–F (2.06 to 2.87 Å) bonds per nm², besides 3.5 F–F (2.63 to 2.67 Å) contacts, for the two new faces together."], "on_the_method": {"known_error": "None applies, since it gives no value."}}, "run_times": {"this_property": ["The learned potential PET-OMat, first guess at the structure, which DFT may not use (44 atoms): 9 s on 4 vCPUs (AMD EPYC).", "The learned potential PET-OMat, screening and relaxations of candidate slabs, 10 runs: from 7 s (at most 128 atoms) to 19 min (at most 200 atoms, 10 faces) on 16 vCPUs, summing to 46 min.", "r²SCAN single point, 17 runs: from 15 s (44 atoms, 32 k-points) to 11 min (132 atoms, 49 k-points, cell with vacuum) on 16 vCPUs, summing to 56 min.", "r²SCAN single point (44 atoms, 20 k-points): 36 s on 4 vCPUs (Intel Xeon).", "r²SCAN single point (132 atoms, 36 k-points, cell with vacuum): 6.2 min on 32 vCPUs (AMD EPYC).", "r²SCAN relaxation in a fixed cell, 3 runs (cell with vacuum): from 81 s (132 atoms, 4 k-points, 5 steps) to 4.7 min (264 atoms, 2 k-points, 13 steps) on 16 vCPUs (AMD EPYC), summing to 7.9 min.", "r²SCAN single point with band energies, 2 runs: 7 s (44 atoms, 3×3×3 k-mesh, bands at 1 k-point) and 6.6 min (264 atoms, 3 k-points, bands at 11 k-points, cell with vacuum) on 16 vCPUs (AMD EPYC).", "HSE06 single point with band energies (44 atoms, 3×3×3 k-mesh, bands at 1 k-point): 35 s on 32 vCPUs (Intel Xeon).", "Together these used 35 vCPU-hours.", "These runs were for 7 cuts of its faces together."]}}